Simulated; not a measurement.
{"material": "amorphous AlScO₃ on GaN", "family": "amorphous insulators on GaN and silicon carbide", "design": {"channel": "GaN", "host": "Sc", "guest": "Al", "share": 0.5, "nitrogen": 0}, "what": "one cell of amorphous AlScO₃", "formula": "Al23Sc23O69", "method": "Quenched from the melt with the learned potential PET-MAD, which also gave the vibrations, and relaxed with its cell in r²SCAN (our DFT code). The gap with vibrations is from one snapshot, so its difference from the gap at rest is noisy. A gap is at Γ. It passes over one filled level for every 20 anions, and up to as many empty ones that are spread over fewer than ten atoms. The number of empty levels that are passed over is 3 in r²SCAN, 0 in HSE06, and in dielectric-dependent PBE0 0 at rest and 0 in the snapshot. So those four gaps may not all end on the same level. With no empty level passed over in each, and the same filled ones, the gaps would be 4.33, 5.62, 6.76 and 6.65 eV. Our DFT code is version 0.2.0, and VASP is version 6.6.1, in our patched build r10. PET-MAD gives forces in two ways, as the gradient of its energy and by a quicker direct prediction, which needn't agree with it. This cell was quenched with the gradient, and the glasses in the method's own check against measurements with the direct forces. The optical permittivity is from r²SCAN in VASP.", "check_against_measurements": {"summary": "Barriers for holes were compared with 18 photoemission values from three groups, mostly of simple oxides on GaN. A change of insulator within one group's values was 0.63 eV off, against 1.03 eV for predicting no change, but among the metal oxides alone it was hardly better than predicting no change. Barriers for electrons failed the same check (1.6 eV off, no better than no change), and oxynitrides, the interface's own dipole and the other properties are unchecked.", "properties": {"barrier for holes": {"bar": "missed, with an error in a change of 0.63 eV, where 0.5 was allowed and predicting no change gives 1.03", "least_change_taken_as_resolved": "0.65 eV"}}, "failed": {"barrier for electrons": "an error in a change of 1.63 eV, against a bar of 0.50 and 1.60 for predicting no change"}}, "known_limit": "Against 12 measured cases on GaN and SiC, ten of this method's conduction edges were within about 0.8 eV, as often high as low. MgO's was about 3 eV too low, and that of an oxide of Al and Ti 1.5 eV too high. So a change in the barrier for electrons between insulators was no better than predicting none.", "caveats": ["By our own rule, a cell is partly crystallised if its cations' strongest Bragg peak is over half a perfect crystal's. Glassy ones have 0.15 to 0.4 of it, and some lie between.", "The hybrid's gaps of these glasses can miss those of real films by about 2 eV either way. Silica's is 9.9 eV against a measured 8.9 (Afanas'ev and Stesmans, 2000), and MgO's barriers on GaN are 2.3 eV for holes and 0.1 for electrons, against a measured 1.2 and 2.8 (Supardan and colleagues, 2019)."], "quench_ps": 14.1, "partly_crystallised": false, "density_g_cm3": 3.381, "optical_permittivity_zz": 3.487, "gap_ev": {"r2scan": 4.703, "hse06": 5.621, "dielectric_dependent_pbe0": 6.764, "dielectric_dependent_pbe0_with_vibrations": 6.654}, "cations": {"Al": {"anions_around": 4.304, "median_bond_angstrom": 1.788}, "Sc": {"anions_around": 6.043, "median_bond_angstrom": 2.123}}, "largest_force_left_ev_angstrom": 0.058, "structure_from_learned_potential": {"lattice_angstrom": [[11.08, 0.0, 0.0], [0.0, 11.08, 0.0], [0.0, 0.0, 11.08]], "sites_fractional": [["O", 0.9495, 0.2315, 0.6068], ["Sc", 0.7622, 0.1742, 0.497], ["Sc", 0.057, 0.1276, 0.4917], ["O", 0.5684, 0.2136, 0.1445], ["O", 0.6096, 0.2376, 0.6038], ["O", 0.2603, 0.9469, 0.5048], ["O", 0.7115, 0.5835, 0.5746], ["Al", 0.7988, 0.6814, 0.6663], ["O", 0.2804, 0.3896, 0.295], ["O", 0.5921, 0.1121, 0.8759], ["O", 0.7919, 0.3664, 0.4865], ["O", 0.269, 0.1899, 0.1206], ["O", 0.6013, 0.716, 0.1205], ["O", 0.9991, 0.8286, 0.8407], ["O", 0.4736, 0.5294, 0.4789], ["Sc", 0.0058, 0.6945, 0.226], ["Sc", 0.5733, 0.9033, 0.4756], ["O", 0.5306, 0.9882, 0.6695], ["O", 0.396, 0.1581, 0.5916], ["Sc", 0.7467, 0.8185, 0.1404], ["Al", 0.5881, 0.2378, 0.9862], ["Al", 0.8314, 0.0962, 0.247], ["Sc", 0.5515, 0.05, 0.2353], ["Sc", 0.253, 0.6082, 0.0655], ["Al", 0.5474, 0.5727, 0.0687], ["O", 0.7692, 0.2379, 0.2842], ["Al", 0.6286, 0.3383, 0.2442], ["Al", 0.4851, 0.9965, 0.9281], ["Al", 0.4976, 0.1836, 0.4654], ["O", 0.3921, 0.628, 0.1873], ["O", 0.0843, 0.3942, 0.772], ["O", 0.1913, 0.2645, 0.5144], ["O", 0.9669, 0.47, 0.95], ["O", 0.5042, 0.8497, 0.8606], ["O", 0.4268, 0.5861, 0.9552], ["Al", 0.1967, 0.8833, 0.1047], ["O", 0.0491, 0.8293, 0.1136], ["O", 0.9812, 0.5134, 0.6209], ["O", 0.7464, 0.4621, 0.2284], ["Sc", 0.1919, 0.5182, 0.6819], ["O", 0.7213, 0.3165, 0.9587], ["Al", 0.5869, 0.8478, 0.7261], ["O", 0.8715, 0.6329, 0.8036], ["O", 0.9426, 0.0739, 0.8473], ["Al", 0.6986, 0.426, 0.845], ["O", 0.7247, 0.9921, 0.1981], ["O", 0.8876, 0.0643, 0.3971], ["O", 0.994, 0.965, 0.584], ["Sc", 0.8904, 0.385, 0.3117], ["Al", 0.1678, 0.3707, 0.4049], ["Al", 0.9571, 0.4936, 0.7946], ["Al", 0.2816, 0.0112, 0.3531], ["O", 0.3121, 0.3806, 0.7087], ["O", 0.1749, 0.6361, 0.8463], ["O", 0.8991, 0.7187, 0.547], ["Sc", 0.9742, 0.9796, 0.0015], ["O", 0.9924, 0.3582, 0.1459], ["Al", 0.0818, 0.3789, 0.0101], ["Sc", 0.3593, 0.7302, 0.8521], ["O", 0.5586, 0.3154, 0.3908], ["O", 0.3226, 0.71, 0.4621], ["Sc", 0.607, 0.4254, 0.549], ["Sc", 0.8202, 0.4793, 0.0612], ["O", 0.1566, 0.0047, 0.0143], ["O", 0.8809, 0.6557, 0.0722], ["Sc", 0.3141, 0.5682, 0.339], ["Al", 0.8944, 0.7355, 0.9298], ["O", 0.729, 0.8326, 0.4676], ["O", 0.0366, 0.2886, 0.3606], ["O", 0.9337, 0.5615, 0.3717], ["O", 0.1273, 0.7065, 0.6173], ["O", 0.5224, 0.7692, 0.6057], ["Sc", 0.4409, 0.8065, 0.1681], ["O", 0.1407, 0.0803, 0.3343], ["Al", 0.1974, 0.7992, 0.4973], ["O", 0.4516, 0.3147, 0.9523], ["Sc", 0.4257, 0.446, 0.8301], ["O", 0.071, 0.7686, 0.402], ["O", 0.58, 0.4371, 0.7425], ["Sc", 0.7727, 0.6562, 0.4132], ["O", 0.7593, 0.0702, 0.6586], ["O", 0.6752, 0.5385, 0.9615], ["O", 0.3664, 0.6068, 0.7089], ["Sc", 0.3672, 0.3413, 0.13], ["O", 0.6188, 0.0766, 0.4294], ["Sc", 0.8829, 0.958, 0.726], ["O", 0.8491, 0.7758, 0.2868], ["O", 0.1853, 0.1347, 0.709], ["Al", 0.027, 0.6214, 0.4995], ["O", 0.8224, 0.8682, 0.9838], ["Sc", 0.0936, 0.1935, 0.1993], ["O", 0.7415, 0.8175, 0.7305], ["O", 0.527, 0.4391, 0.1581], ["O", 0.297, 0.7874, 0.0234], ["O", 0.2307, 0.4322, 0.0342], ["O", 0.1627, 0.6095, 0.2182], ["Al", 0.6175, 0.1182, 0.7117], ["Al", 0.1248, 0.7672, 0.7674], ["Sc", 0.3237, 0.008, 0.6874], ["Al", 0.2402, 0.1317, 0.974], ["O", 0.165, 0.516, 0.4755], ["Al", 0.4279, 0.6505, 0.5677], ["O", 0.8285, 0.4001, 0.7524], ["O", 0.4071, 0.1074, 0.3499], ["Sc", 0.0377, 0.212, 0.7804], ["O", 0.352, 0.0678, 0.8761], ["O", 0.9517, 0.093, 0.1447], ["O", 0.5192, 0.877, 0.3112], ["Sc", 0.9091, 0.8801, 0.4417], ["Al", 0.8927, 0.3798, 0.6058], ["O", 0.2573, 0.854, 0.7556], ["O", 0.113, 0.2319, 0.9505], ["Al", 0.2779, 0.2473, 0.6391], ["O", 0.2827, 0.9011, 0.2366], ["O", 0.4907, 0.9691, 0.0818]]}, "structure_after_r2scan": {"lattice_angstrom": [[11.196, -0.049, 0.06], [-0.049, 11.257, -0.058], [0.06, -0.058, 10.752]], "sites_fractional": [["O", 0.9497, 0.2338, 0.6136], ["Sc", 0.7629, 0.176, 0.5], ["Sc", 0.0519, 0.1277, 0.4861], ["O", 0.5685, 0.2134, 0.146], ["O", 0.6117, 0.2352, 0.6092], ["O", 0.2597, 0.9446, 0.5047], ["O", 0.7108, 0.5845, 0.5694], ["Al", 0.7948, 0.6836, 0.6639], ["O", 0.2774, 0.3881, 0.2924], ["O", 0.5927, 0.1101, 0.8806], ["O", 0.7949, 0.3645, 0.4879], ["O", 0.2774, 0.1893, 0.1184], ["O", 0.6004, 0.7163, 0.1264], ["O", 0.0013, 0.8293, 0.8383], ["O", 0.4737, 0.5285, 0.4753], ["Sc", 0.0096, 0.6938, 0.2235], ["Sc", 0.5803, 0.904, 0.4781], ["O", 0.5333, 0.9856, 0.6694], ["O", 0.3971, 0.1584, 0.597], ["Sc", 0.7455, 0.8195, 0.1406], ["Al", 0.5871, 0.2393, 0.9853], ["Al", 0.8305, 0.0985, 0.244], ["Sc", 0.5534, 0.0506, 0.2365], ["Sc", 0.2512, 0.6065, 0.0547], ["Al", 0.5376, 0.5761, 0.076], ["O", 0.7712, 0.2407, 0.2767], ["Al", 0.6295, 0.3393, 0.2435], ["Al", 0.4854, 0.9962, 0.9301], ["Al", 0.5005, 0.182, 0.4692], ["O", 0.3947, 0.6241, 0.1811], ["O", 0.0761, 0.3944, 0.8021], ["O", 0.189, 0.2622, 0.5176], ["O", 0.9628, 0.4885, 0.9646], ["O", 0.5055, 0.8499, 0.8653], ["O", 0.4264, 0.5876, 0.9503], ["Al", 0.1988, 0.8809, 0.1024], ["O", 0.0526, 0.825, 0.1069], ["O", 0.9899, 0.5077, 0.6273], ["O", 0.7455, 0.4675, 0.2388], ["Sc", 0.1884, 0.5167, 0.687], ["O", 0.7156, 0.3228, 0.9587], ["Al", 0.5882, 0.8474, 0.7281], ["O", 0.8691, 0.6375, 0.8026], ["O", 0.945, 0.0722, 0.8489], ["Al", 0.6905, 0.4295, 0.8439], ["O", 0.7256, 0.9925, 0.1986], ["O", 0.8848, 0.0657, 0.3971], ["O", 0.992, 0.9668, 0.5828], ["Sc", 0.8955, 0.3813, 0.3041], ["Al", 0.1667, 0.3676, 0.4066], ["Al", 0.951, 0.4993, 0.8024], ["Al", 0.2813, 0.0146, 0.3522], ["O", 0.3008, 0.379, 0.7128], ["O", 0.1736, 0.6372, 0.851], ["O", 0.901, 0.7132, 0.545], ["Sc", 0.9784, 0.9782, 0.0032], ["O", 0.0012, 0.3542, 0.1413], ["Al", 0.0819, 0.3837, 0.9908], ["Sc", 0.3648, 0.7317, 0.847], ["O", 0.5606, 0.3129, 0.3936], ["O", 0.3235, 0.7083, 0.4569], ["Sc", 0.6076, 0.4263, 0.5458], ["Sc", 0.8081, 0.4956, 0.0622], ["O", 0.16, 0.0037, 0.0156], ["O", 0.8679, 0.6674, 0.0735], ["Sc", 0.313, 0.5638, 0.3357], ["Al", 0.8939, 0.7416, 0.9283], ["O", 0.7309, 0.8274, 0.4686], ["O", 0.0353, 0.2869, 0.3624], ["O", 0.9399, 0.5585, 0.3676], ["O", 0.129, 0.7051, 0.6153], ["O", 0.5195, 0.7669, 0.6094], ["Sc", 0.4392, 0.8063, 0.1718], ["O", 0.1436, 0.0843, 0.3304], ["Al", 0.1999, 0.7976, 0.4919], ["O", 0.4539, 0.314, 0.9469], ["Sc", 0.421, 0.4461, 0.829], ["O", 0.0724, 0.767, 0.3981], ["O", 0.5749, 0.4401, 0.7379], ["Sc", 0.7786, 0.6475, 0.4043], ["O", 0.7598, 0.0681, 0.6599], ["O", 0.6667, 0.543, 0.9607], ["O", 0.36, 0.603, 0.7051], ["Sc", 0.3662, 0.3416, 0.1257], ["O", 0.6204, 0.0774, 0.4299], ["Sc", 0.8813, 0.9569, 0.7281], ["O", 0.8534, 0.7741, 0.286], ["O", 0.1881, 0.1328, 0.7169], ["Al", 0.0296, 0.6195, 0.5002], ["O", 0.8245, 0.8741, 0.9811], ["Sc", 0.0958, 0.1984, 0.1866], ["O", 0.7402, 0.8178, 0.7311], ["O", 0.528, 0.4376, 0.1588], ["O", 0.2995, 0.7859, 0.0217], ["O", 0.2337, 0.4312, 0.0222], ["O", 0.1652, 0.6096, 0.2141], ["Al", 0.619, 0.1148, 0.7138], ["Al", 0.1277, 0.7663, 0.7689], ["Sc", 0.3226, 0.0064, 0.6867], ["Al", 0.2425, 0.1285, 0.9714], ["O", 0.1657, 0.5131, 0.476], ["Al", 0.4275, 0.6495, 0.5638], ["O", 0.8242, 0.4092, 0.7551], ["O", 0.4088, 0.1065, 0.3522], ["Sc", 0.0382, 0.2072, 0.7845], ["O", 0.3556, 0.0642, 0.8754], ["O", 0.9532, 0.0941, 0.1438], ["O", 0.5178, 0.8801, 0.3147], ["Sc", 0.9065, 0.8772, 0.4405], ["Al", 0.8943, 0.3794, 0.609], ["O", 0.2597, 0.8514, 0.7551], ["O", 0.114, 0.2261, 0.9593], ["Al", 0.2776, 0.2441, 0.6421], ["O", 0.2811, 0.8989, 0.2389], ["O", 0.488, 0.9664, 0.0861]]}, "run_times": ["r²SCAN and HSE06 on the channel's crystal in our DFT code (4 atoms): 11 s on 16 vCPUs (Intel Xeon).", "melt and quench of the insulator on the channel with PET-MAD, 10 runs (297 atoms): 709 to 1,213 s each on 16 vCPUs (AMD EPYC, Intel Xeon).", "r²SCAN relaxation of the stack in our DFT code, 10 runs (387 atoms): 383 to 1,516 s each on 16 vCPUs (AMD EPYC, Intel Xeon).", "melt, quench and vibrations of the glass with PET-MAD, on its energy's gradient, 6 runs (115 atoms): 4,262 to 4,514 s each on 4 vCPUs (AMD EPYC).", "r²SCAN relaxation of the glass in our DFT code, 6 runs (115 atoms): 136 to 219 s each on 16 vCPUs (AMD EPYC, Intel Xeon).", "levels of the glass in our DFT code, once with HSE06 and twice with dielectric-dependent PBE0, 6 runs (115 atoms): 196 to 731 s each on 16 vCPUs (AMD EPYC, Intel Xeon)."]}